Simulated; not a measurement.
{"formula": "Zr5Ag", "space_group": "P4/mmm", "property": "orbital make-up of the electronic states", "method": {"name": "r²SCAN, with Löwdin's projections of the states", "program": "our DFT code", "known_error": "In our tests on 61 crystals, our DFT code and VASP agreed within 0.05 eV on a centre and 1 point on a share nine times in ten, but another choice of orbitals often changes a share by 10 to 60% of itself, and typically moves a centre by 0.1 eV, or by 0.3 for an early metal's d and 0.7 for a metal's p."}, "notes": ["Our DFT code projects the states on free atoms' orbitals, made orthogonal by Löwdin's method, and our own script averages over energy, so counts and shares are approximate.", "A shell's centre is the mean energy of the middle 80% of its filled states, over all its element's atoms, and its marks are the means around their 10% and 90% points. Its count includes its share of the bonds, so a formally empty shell has one too.", "Energies are from the Fermi level, and states are counted down to −12 eV, or −17 for Zr 4d. A shell may have gaps between its marks, so its centre is a mean and needn't be a level. Weight in a distant band can pull a mark far out, and the centre too.", "Densities of states are of both spins, and are converged to about 5%, except beside narrow peaks and in dips. Those at the Fermi level are averaged over about 0.1 eV, so beside a steep edge they take in its tail.", "The rest of the states lies in shells that aren't named, such as most elements' outer s, or in no orbital, as between the atoms. Most metals' empty p shells aren't projected on, so their neighbours' counts and shares take in part of that weight."], "values": {"filled_shells": {"Zr 4d": {"electrons_per_atom": 3.1, "centre_eV": -1.44, "lower_mark_eV": -3.0, "upper_mark_eV": -0.3}, "Ag 4d": {"electrons_per_atom": 9.7, "centre_eV": -5.38, "lower_mark_eV": -5.8, "upper_mark_eV": -4.5}}, "states_at_the_fermi_level_per_eV_per_atom": 1.06, "mean_states_per_eV_per_atom_in_ranges_from_the_fermi_level": {"−1.5 to 0 eV": 1.09, "−0.3 to 0 eV": 0.92, "0 to 0.3 eV": 1.07, "0 to 1.5 eV": 1.2}, "shares_at_the_fermi_level_percent": {"Zr 4d": 83, "Ag 4d": 1, "the rest": 16}, "states_at_the_fermi_level_per_eV_per_atom_of_its_element": {"Zr 4d": 1.06, "Ag 4d": 0.041}}, "structure": {"cell": {"a": 3.21, "c": 12.937}, "sites": [["Zr", "1a", 0, 0, 0], ["Zr", "2g", 0, 0, 0.345], ["Zr", "2h", 0.5, 0.5, 0.1755], ["Ag", "1d", 0.5, 0.5, 0.5]], "relaxed_in": "r²SCAN", "starting_structure": "a calculated one from the Alexandria database"}, "ground_state": {"method": "r²SCAN", "program": "our DFT code", "energy_above_hull_meV_per_atom": 38, "magnetic_order": "none"}, "notes_on_the_results": {"notes": ["Within 1.5 eV of the Fermi level the density of states, per eV and atom and averaged over about 0.1 eV, is highest (1.37) at +0.85 eV. Within 1.5 eV of the Fermi level it is lowest (0.87) at −0.30 eV."]}, "run_times": {"this_property": ["Our DFT code, r²SCAN single point with density of states (6 atoms, 363 k-points, 2,000-point k-mesh for the density of states): 28 s on 4 vCPUs (AMD EPYC)."]}}